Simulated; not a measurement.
{"formula": "Zn6VO4(PO4)3", "space_group": "P1", "property": "band gap", "method": {"name": "HSE06, without phonons or spin–orbit coupling, but for the values that name the coupling", "program": "dft"}, "notes": ["Coordinates of k are in the reciprocal axes of the conventional cell."], "structure": {"cell": {"a": 5.323, "b": 8.305, "c": 8.361, "alpha": 74.06, "beta": 71.95, "gamma": 89.96}, "sites": [["Zn", "1a", 0, 0, 0], ["Zn", "1a", 0.0181, 0.466, 0.6331], ["Zn", "1a", 0.3714, 0.9214, 0.2596], ["Zn", "1a", 0.5797, 0.5081, 0.9887], ["Zn", "1a", 0.9057, 0.9586, 0.627], ["Zn", "1a", 0.9702, 0.4393, 0.2464], ["V", "1a", 0.3995, 0.2421, 0.39], ["P", "1a", 0.1358, 0.6871, 0.8657], ["P", "1a", 0.5656, 0.1793, 0.8752], ["P", "1a", 0.8088, 0.7451, 0.3808], ["O", "1a", 0.0413, 0.8613, 0.2231], ["O", "1a", 0.0338, 0.8656, 0.8357], ["O", "1a", 0.1657, 0.6335, 0.7027], ["O", "1a", 0.2455, 0.0415, 0.4345], ["O", "1a", 0.2663, 0.3151, 0.5611], ["O", "1a", 0.2661, 0.1815, 0.9314], ["O", "1a", 0.3289, 0.3766, 0.2096], ["O", "1a", 0.3839, 0.6917, 0.9183], ["O", "1a", 0.5739, 0.7372, 0.3154], ["O", "1a", 0.6366, 0.0666, 0.0383], ["O", "1a", 0.6896, 0.1185, 0.7163], ["O", "1a", 0.6938, 0.3622, 0.8342], ["O", "1a", 0.7308, 0.2409, 0.3341], ["O", "1a", 0.7538, 0.8056, 0.5417], ["O", "1a", 0.9083, 0.5656, 0.4214], ["O", "1a", 0.9125, 0.5653, 0.0258]], "relaxed_in": "r²SCAN", "starting_structure": "a calculated one from the Materials Project"}, "values": {"band_gap_eV": 5.19, "gap_type": "indirect, but nearly direct", "valence_top_at": "zone-boundary point k = (0.5, 0, 0)", "conduction_bottom_at": "zone-boundary point k = (0.5, −0.5, 0)", "least_direct_gap_eV": 5.21, "least_direct_gap_at": "zone-boundary point k = (0.5, 0, 0)", "band_gap_with_spin_orbit_eV": 5.19}, "ground_state": {"method": "r²SCAN", "program": "dft", "energy_above_hull_meV_per_atom": 5, "band_gap_eV": 3.81, "magnetic_order": "none"}, "notes_on_the_results": {"notes": ["Spin–orbit coupling doesn't change the gap in r²SCAN on this structure, and so is taken not to change HSE06's."], "on_the_method": {"known_error": "In our tests on 35 oxides of early transition metals to which it gave over 4 eV, HSE06's gap was always wider than the measured one, mostly an edge of absorption, by 1.0 eV on average."}}, "run_times": {"this_property": ["HSE06 single point with band energies (26 atoms, 16 k-points, bands at 4 k-points): 39 s on 16 vCPUs (AMD EPYC).", "r²SCAN+SOC single point with band energies (26 atoms, 36 k-points, with a search for the band edges over many further k-points): 98 s on 16 vCPUs (AMD EPYC).", "Together these used 37 vCPU-minutes.", "Of these, the runs added for a study of the band edges with spin–orbit coupling (methods run: r²SCAN+SOC) used 26 vCPU-minutes.", "A calculation may also rest on runs that weren't added for it."]}}